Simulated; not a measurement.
{"formula": "DyPt4In", "space_group": "F-43m", "property": "Bader charges", "method": {"name": "r²SCAN, with Bader's analysis of the density", "program": "our DFT code", "known_error": "In our tests on ten compounds of lanthanides with 4f in the core, our DFT code's charge on the lanthanide was 0.03 to 0.08 e higher than VASP's, and no other element's differed by more."}, "notes": ["A Bader charge is not an oxidation state: in a salt it's usually smaller, and in an alloy it also counts how the atoms share the space.", "Our own script averages the atoms' charges, and gives any maximum of the density on a bond between two like atoms of a non-metal or metalloid to those atoms.", "Electrons between the atoms, as in an electride, count as an atom's unless the density has a maximum there.", "The values leave out spin–orbit coupling.", "The remaining notes are on the crystal's structure and ground state.", "Dy is calculated as trivalent, with its 4f electrons held in the core, so their moment and levels are left out. Its PAW file is pslibrary's, regenerated with an added f projector that was set by agreement with VASP.", "The ground state's values with spin–orbit coupling are our DFT code's without it, plus the changes that VASP finds in r²SCAN, since our DFT code can't add it with our PAW files that hold 4f electrons in the core."], "values": {"mean_charges_e": {"Dy": 1.76, "Pt": -0.62, "In": 0.7}, "mean_basin_volumes_Å3": {"Dy": 15.2, "Pt": 19.0, "In": 17.8}}, "structure": {"cell": {"a": 7.579}, "sites": [["Dy", "4a", 0, 0, 0], ["Pt", "16e", 0.6246, 0.6246, 0.6246], ["In", "4c", 0.25, 0.25, 0.25]], "relaxed_in": "r²SCAN", "starting_structure": "a calculated one from the Materials Project"}, "ground_state": {"method": "r²SCAN", "program": "our DFT code", "energy_above_hull_meV_per_atom": 65, "magnetic_order_without_4f_moments": "none"}, "run_times": {"this_property": ["Our DFT code, r²SCAN single point with Bader charges (6 atoms, 9×9×9 k-mesh): 12 s on 4 vCPUs (AMD EPYC)."]}}